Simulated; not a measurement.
{"formula": "Pd3Pb", "space_group": "Pm-3m", "property": "relaxed structure and ground state", "method": {"name": "r²SCAN0", "program": "dft", "in_general": "The crystal is relaxed with density functional theory in a plane-wave PAW code, using r²SCAN0, a hybrid of r²SCAN with a quarter of exact exchange, with spin. DFT starts from a learned potential's guess (PET-MAD or PET-OMat) where that lies near the starting structure, and from the starting structure too where the guess goes far. A few collinear magnetic orders are tried wherever a moment survives, and the relaxation keeps the starting symmetry unless such an order lowers it. All this is at 0 K, for perfectly ordered crystals, without zero-point energy, spin–orbit coupling, a Hubbard U or long-range dispersion forces. Here r²SCAN relaxes each crystal first and searches its magnetic orders. r²SCAN0 then relaxes it again on a coarser k-mesh, and its energy is corrected to the usual mesh by the change that r²SCAN shows between the two. In HSE06, where we tested it, that leaves an error of about 2 meV per atom in an insulator, and up to 20 in a metal. Where both functionals give a crystal no moments and a gap of over 0.15 eV, and r²SCAN shows that the coarser mesh displaces its structure, that is corrected in the same way."}, "notes": ["r²SCAN0 began from r²SCAN's result, and ran on a coarser k-mesh. Its energy is corrected to the usual mesh by the change that r²SCAN shows between the two, which in a metal leaves it uncertain by 5 to 20 meV per atom."], "values": {"volume_Å3_per_atom": 16.58, "density_g_per_cm3": 13.18, "formation_energy_eV_per_atom": -0.49, "band_gap_eV": 0.0, "magnetic_order": "none"}, "structure": {"cell": {"a": 4.047}, "sites": [["Pd", "3c", 0, 0.5, 0.5], ["Pb", "1a", 0, 0, 0]], "relaxed_in": "r²SCAN0", "starting_structure": "a measured one from the Crystallography Open Database", "before_relaxation": {"space_group": "Pm-3m", "cell": {"a": 4.014}, "sites": [["Pd", "3c", 0, 0.5, 0.5], ["Pb", "1a", 0, 0, 0]]}}, "measured": ["Measured at an unlisted temperature: a = 4.014 Å (Zeitschrift für Metallkunde 37, 137, 1946; COD 1538795). Cells that old were often given in kX units, and so may be 0.2% too short. The relaxed volume is 2.5% larger."], "notes_on_the_results": {"notes": ["Relaxed Pd₃Pb: space group Pm-3m, 4 atoms in the primitive cell, 16.58 Å³ per atom, 13.18 g/cm³", "Neighbours: Pd has 8 Pd at 2.86 Å and 4 Pb at 2.86 Å [cuboctahedron]. Pb has 12 Pd at 2.86 Å [cuboctahedron].", "Formation energy: −0.490 eV per atom, from fcc Pd (space group Fm-3m, ferromagnetic in the lowest state that our search found in r²SCAN0, unlike the real metal) and fcc Pb (space group Fm-3m).", "Magnetism: no moments. No lower state with moments came from a search in r²SCAN, or from a start with high spins in r²SCAN0.", "r²SCAN had relaxed the crystal to 16.87 Å³ per atom.", "Band gap (r²SCAN0): none, so it is a metal."]}, "run_times": {"this_calculation": ["r²SCAN single point, 6 runs (4 atoms): from 2 s (500 k-points, light settings) to 6 s (3,456 k-points) on 4 vCPUs (AMD EPYC), summing to 20 s.", "r²SCAN relaxation, 2 runs (4 atoms): 9 s (9×9×9 k-mesh, 5 steps) and 9 s (3,456 k-points, 2 steps) on 4 vCPUs (AMD EPYC).", "r²SCAN0 single point, 3 runs (4 atoms, 500 k-points): from 20 s to 64 s (spin-polarised) on 16 vCPUs (AMD EPYC), summing to 2.4 min.", "r²SCAN0 relaxation (4 atoms, 500 k-points, 5 steps): 1.9 min on 16 vCPUs (AMD EPYC).", "Together these used 73 vCPU-minutes."]}}